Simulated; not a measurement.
{"formula": "NH4ScAs2O7", "space_group": "P2_1/c", "property": "spin–orbit splittings at the band edges", "method": {"name": "r²SCAN with spin–orbit coupling", "program": "dft", "known_error": "In our tests on 11 semiconductors with no atom heavier than tellurium, r²SCAN's split-off energies were typically 5% under the measured ones (in Carrier and Wei, arXiv:cond-mat/0403409), while its gaps are usually too narrow, and its spin splittings have had only one test against measurement (Sakano et al., arXiv:1205.3005)."}, "notes": ["The bands, and so the gap, were made self-consistent with spin–orbit coupling, with no atom moved.", "The crystal has an inversion, which with time reversal keeps every level twofold, so no band's spins are split.", "Coordinates of k are in the reciprocal axes of the conventional cell.", "The remaining notes are on the crystal's structure and ground state.", "The gap in r²SCAN is typically 20 to 30% too narrow, by our tests."], "caution": "The crystal's structure or ground state is in some doubt; see the notes after the results.", "structure": {"cell": {"a": 7.826, "b": 10.795, "c": 8.851, "beta": 107.8}, "sites": [["N", "4e", 0.1793, 0.1552, 0.0542], ["H", "4e", 0.1075, 0.1221, 0.1264], ["H", "4e", 0.0989, 0.2122, -0.0314], ["H", "4e", 0.2113, 0.08, -0.0023], ["H", "4e", 0.2967, 0.1964, 0.1214], ["Sc", "4e", 0.238, 0.6055, 0.2591], ["As", "4e", 0.1321, 0.5937, 0.8298], ["As", "4e", 0.4411, 0.6332, 0.6915], ["O", "4e", 0.0054, 0.5153, 0.2749], ["O", "4e", 0.0822, 0.7315, 0.741], ["O", "4e", 0.1467, 0.5964, 0.019], ["O", "4e", 0.306, 0.6121, 0.5075], ["O", "4e", 0.3435, 0.5493, 0.8156], ["O", "4e", 0.3582, 0.0691, 0.776], ["O", "4e", 0.4591, 0.7199, 0.2565]], "relaxed_in": "r²SCAN", "starting_structure": "a measured one from the Crystallography Open Database"}, "values": {"r²SCAN_gap_without_the_coupling_eV": 4.66, "r²SCAN_gap_with_the_coupling_eV": 4.67, "valence_top_at": "zone-boundary point k = (0.5, 0, 0)", "conduction_bottom_at": "Γ", "valence_spin_splitting_meV": 0, "valence_spin_splitting_coefficient_α_eV_Å": 0, "conduction_spin_splitting_meV": 0, "conduction_spin_splitting_coefficient_α_eV_Å": 0}, "ground_state": {"method": "r²SCAN", "program": "dft", "energy_above_hull_meV_per_atom": 20, "magnetic_order": "none"}, "notes_on_the_results": {"notes": ["Without the coupling, neither edge is a threefold level that lies clear of the other bands, so no split-off energy is given.", "The remaining notes are on the crystal's structure and ground state.", "Learned potentials relaxed some other structures of this formula and put them higher, and DFT didn't calculate them, so one may still be lower."]}, "run_times": {"this_property": ["r²SCAN+SOC single point with band energies (60 atoms, 16 k-points, with a search for the band edges over many further k-points): 43 s on 16 vCPUs (AMD EPYC)."]}}